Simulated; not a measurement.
{"formula": "Cs3NaV2Cl9", "space_group": "C2/m", "property": "magnetic ordering temperature, exchange couplings and magnons", "method": {"name": "r²SCAN+U+rVV10 (U = 1 eV on V) fit to collinear orders' energies, with a classical Monte Carlo", "program": "The DFT code and UppASD 6.0.2", "known_error": "On oxides and fluorides with a U it was mostly too low, and came within a quarter of the measured ordering temperature for 7 of 9 in our first test but only 1 of 11 in a second, where it gave 0.1 to 2 times the measured one, and it was far too high for a ferromagnetic iodide."}, "notes": ["The couplings are from the energies of collinear orders, with the relaxed crystal held. 19 runs were made, in cells of up to 60 atoms. The k-meshes have 12 to 36 points.", "The Curie–Weiss temperature is much rougher than an ordering temperature, and can have the wrong sign where couplings compete.", "A coupling's neighbours are the number of such pairs that an atom of its first site has, on average.", "With the same couplings, quantum spins S would have mean-field and Curie–Weiss temperatures (S + 1)/S times as large as these classical ones.", "With a U the couplings and magnons may still be too strong. Classical spins order too low, which can hide that in the temperature.", "The remaining notes are on the crystal's structure and ground state.", "In our tests on five chlorides and bromides, the gap in r²SCAN with a U was up to 1.5 eV too narrow.", "r²SCAN+U+rVV10 can choose the wrong magnetic order, or give one to a crystal that really has none.", "With a U, an order of the d orbitals can distort a crystal far more than it really does."], "caution": "Some of these results are doubtful; see the notes after them.", "structure": {"cell": {"a": 12.377, "b": 7.21, "c": 8.852, "beta": 90.42}, "sites": [["Cs", "2a", 0, 0, 0], ["Cs", "4i", 0.3322, 0, 0.3408], ["Na", "2c", 0, 0, 0.5], ["V", "4i", 0.3353, 0, 0.8373], ["Cl", "2b", 0, 0.5, 0], ["Cl", "4e", 0.25, 0.25, 0], ["Cl", "4i", 0.176, 0, 0.6847], ["Cl", "8j", 0.0866, 0.2625, 0.3172]], "relaxed_in": "r²SCAN+U+rVV10 (U = 1 eV on V)", "starting_structure": "a calculated one from the Alexandria database"}, "values": {"neel_temperature_K": 22, "mean_field_temperature_K": 100, "curie_weiss_temperature_K": 65, "model_keeps_the_order": true, "magnon_bandwidth_meV": 54, "mean_spins_with_what_they_induce_μB": {"V": 2.5}, "chief_couplings": [{"pair": "V–V", "distance_Å": 4.98, "neighbours": 1, "spins": "parallel", "J_meV": 21.0}, {"pair": "V–V", "distance_Å": 5.08, "neighbours": 2, "spins": "opposed", "J_meV": 1.1}, {"pair": "V–V", "distance_Å": 7.16, "neighbours": 4, "spins": "opposed", "J_meV": -1.7}, {"pair": "V–V", "distance_Å": 7.21, "neighbours": 2, "spins": "parallel", "J_meV": -4.7}, {"pair": "V–V", "distance_Å": 7.27, "neighbours": 2, "spins": "parallel", "J_meV": 0.6}, {"pair": "V–V", "distance_Å": 8.76, "neighbours": 2, "spins": "parallel", "J_meV": 4.7}, {"pair": "V–V", "distance_Å": 8.81, "neighbours": 1, "spins": "parallel", "J_meV": -0.8}]}, "ground_state": {"method": "r²SCAN+U+rVV10", "program": "dft", "energy_above_hull_meV_per_atom": 33, "magnetic_order": "antiferromagnetic"}, "notes_on_the_results": {"notes": ["They are fitted to E = −Σ J e·e over pairs of unit vectors, so a positive J favours parallel spins. There are 9 couplings, out to 8.9 Å, which take in those of longer bonds. Of the couplings, 2 are too small to tell from none, and taken as none. The fit misses the energies by 0.46 meV per spin, where those energies span 37 meV per spin. With only 7 of the couplings it misses by 0.57, so the others may be standing in for something else, and the results are rough.", "All of one atom's couplings add up to: V +25.8 meV. In such a sum each counts as positive where it favours this order. In the model, parallel spins lie 4.5 meV per spin above this order, with the structure held.", "In the model this order is stable against every small turn, so no spiral, canting or other order lies lower.", "The order's stiffness depends on distant couplings, which stand in for all longer ones, so the Monte Carlo's figure is rough. Couplings that oppose this order cancel 33% of those that favour it. The Monte Carlo's figure is sensitive to errors in that share.", "The magnons are from linear spin-wave theory without anisotropy, and long waves travel at 3.1 km/s in the fastest direction and 0.98 in the slowest. But the long waves depend too much on distant couplings for that to be given as a value.", "The remaining notes are on the crystal's structure and ground state.", "The crystal's relaxation began in space group P-3m1 with 15 atoms in the primitive cell, and didn't keep that symmetry."]}, "run_times": {"this_property": ["r²SCAN+U+rVV10 single point, 19 runs (spin-polarised): from 20 s (30 atoms, 36 k-points) to 1.7 min (60 atoms, 12 k-points) on 16 vCPUs, summing to 19 min.", "UppASD, classical Heisenberg Monte Carlo temperature scan with the model's ground state and spin waves (4 spins and 28 couplings per cell, supercells of some thousands of spins): 52 s on 16 vCPUs (AMD EPYC).", "Together these used 5.2 vCPU-hours."]}}